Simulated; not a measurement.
{"formula": "SrY2O4", "space_group": "Cmcm", "property": "point defect", "of": {"defect": "interstitial H"}, "method": {"name": "DD-RSH-CAM supercell at one k-point, with the atoms held where r²SCAN left them after a search in PBEsol, and corrected for its size", "program": "VASP 6.6.1, with our DFT code for the band gap and the permittivities, and pydefect 0.10.1 for the correction", "known_error": "Hydrogen's levels were 0.13 eV from measured ones on average in eight semiconductors, though in wide gaps it came out deep where a shallow state is also seen."}, "notes": ["Charges from +1 to −1 were calculated, in a supercell of 70 atoms whose images lie 10.1 Å apart. There, at one mean-value k-point, away from Γ, VASP relaxed eleven defect structures with PBEsol, and then, with r²SCAN, the best at each charge that the defect held. A relaxation stops, often at its first step in the second functional, once it is predicted to gain under 4 meV more in the first or 8 meV in the second, and that gain is counted. One that runs out of steps may have up to 50 meV left. The size correction (after Kumagai and Oba) uses a static permittivity of 16.2 to 19.2 by axis.", "Only its likeliest places were calculated, so a lower one may have been missed. Only the nearest neighbours are listed, so longer bonds may be left out.", "In our tests on nine oxides of Zn, Cd or main-group metals, DD-RSH-CAM's gap was always wider than the measured one, by 0.7 eV on average. So this gap may be too wide, and levels may lie nearer one edge or both than is given.", "The remaining notes are on the crystal's structure and ground state.", "The gap in r²SCAN is typically 20 to 30% too narrow, by our tests."], "values": {"host_band_gap_eV": 6.17, "stable_charges": [1, -1], "transition_levels": [{"charges": "+1/-1", "above_valence_band_eV": 5.09, "below_conduction_band_eV": 1.08}]}, "structure": {"cell": {"a": 3.363, "b": 11.15, "c": 11.096}, "sites": [["Sr", "4c", 0, 0.1128, 0.25], ["Y", "8f", 0, 0.3669, 0.0727], ["O", "4a", 0, 0, 0], ["O", "4c", 0, 0.4545, 0.25], ["O", "8f", 0, 0.2645, 0.6087]], "relaxed_in": "r²SCAN", "starting_structure": "a calculated one from the Alexandria database"}, "ground_state": {"method": "r²SCAN", "program": "our DFT code", "energy_above_hull_meV_per_atom": 32, "magnetic_order": "none"}, "notes_on_the_results": {"notes": ["VASP then ran DD-RSH-CAM on three of the defect's structures and on the perfect cell, with the atoms held. Those are the states that were stable in r²SCAN or might become so, and the hybrid hasn't tested any other charge. The valence-band top is the perfect cell's highest level, moved by r²SCAN's step from its k-point to the true top, and the gap of 6.2 eV is DD-RSH-CAM's by our DFT code. DD-RSH-CAM's share of exact exchange falls from 100% at short range to 26% at long range, which is the inverse of the crystal's electronic permittivity, and is half way between at 0.3 Å.", "As the Fermi level rises through the gap, the defect's charge goes from +1 to −1. (+1/−1) lies 5.09 eV above the valence-band top and 1.08 eV below the conduction-band bottom. It takes more than one electron at once (negative U), and there the charge 0 lies 1.05 eV higher by a hydrogen-like estimate.", "Counting from the valence-band top, the study from r²SCAN's energies, in HSE06's gap of 4.7 eV, has (+1/−1) at 3.97 eV. That puts (+1/−1) 0.73 eV below HSE06's conduction-band bottom.", "At a charge of +1, it has 1 O at 1.02 Å. At a charge of −1, it has 2 Y at 1.99 Å, 4 O at 2.26 to 2.36 Å and 2 Sr at 2.40 Å.", "The remaining notes are on the crystal's structure and ground state.", "The crystal lies 32 meV per atom above another structure of this formula, a measured one (COD 2002282) in space group Pnma."]}, "run_times": {"this_property": ["Our DFT code, r²SCAN DFPT permittivity and Born charges with their ground state (14 atoms, 48 k-points, further k-points of its own for the field's response): 13 s on 16 vCPUs (AMD EPYC).", "Our DFT code, RPA@r²SCAN dielectric matrix at one q-point with its ground state (14 atoms, 3 k-points, 868 empty bands, 150 eV screening cutoff): 13 s on 16 vCPUs (AMD EPYC).", "Our DFT code, DD-RSH-CAM single point (14 atoms, 24 k-points): 28 s on 16 vCPUs (AMD EPYC).", "Our DFT code, DD-RSH-CAM's screened stand-in single point with band energies (14 atoms, 24 k-points, bands at 1 k-point): 40 s on 16 vCPUs (AMD EPYC).", "Our DFT code, r²SCAN single point (14 atoms, 48 k-points): 9 s on 4 vCPUs (AMD EPYC).", "Our DFT code, HSE06 single point with band energies (14 atoms, 24 k-points, bands at 1 k-point): 30 s on 16 vCPUs (AMD EPYC).", "Our DFT code, r²SCAN single point with band energies (14 atoms, 96 k-points, bands at 4 k-points): 13 s on 4 vCPUs (AMD EPYC).", "Our DFT code, r²SCAN DFPT Γ-point phonons, permittivity and Born charges with their ground state (14 atoms, 48 k-points, further k-points of its own for the field's response): 28 s on 16 vCPUs (AMD EPYC).", "pydefect, finite-size charge corrections, 15 runs: 2 to 4 s each on 4 vCPUs, summing to 41 s.", "Its runs, timed or not, include those on the perfect crystal, and the semilocal search for the defect's structures."]}}